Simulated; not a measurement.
{"formula": "Rb3La2YSe6", "space_group": "C2/m", "property": "Bader charges", "method": {"name": "r²SCAN+rVV10, with Bader's analysis of the density", "program": "our DFT code", "known_error": "In our tests on over 100 crystals, our DFT code's and VASP's mean charges of an element differed by 0.01 e in the median, and by about 0.3 e at most, in perchlorates, where our DFT code's match a calculation with all the electrons."}, "notes": ["A Bader charge is not an oxidation state: in a salt it's usually smaller, and in an alloy it also counts how the atoms share the space.", "Our own script averages the atoms' charges, and gives any maximum of the density on a bond between two like atoms of a non-metal or metalloid to those atoms.", "The remaining notes are on the crystal's structure and ground state.", "The gap in r²SCAN+rVV10 is typically 20 to 30% too narrow, by our tests."], "values": {"mean_charges_e": {"Rb": 0.79, "La": 1.86, "Y": 1.98, "Se": -1.34}, "mean_basin_volumes_Å3": {"Rb": 28.9, "La": 22.3, "Y": 15.7, "Se": 40.5}}, "structure": {"cell": {"a": 7.553, "b": 13.082, "c": 8.282, "beta": 107.72}, "sites": [["Rb", "2a", 0, 0, 0], ["Rb", "4g", 0, 0.3311, 0], ["La", "4h", 0, 0.1665, 0.5], ["Y", "2d", 0, 0.5, 0.5], ["Se", "4i", 0.246, 0, 0.7028], ["Se", "8j", 0.2283, 0.3391, 0.7021]], "relaxed_in": "r²SCAN+rVV10", "starting_structure": "a calculated one from the Alexandria database"}, "ground_state": {"method": "r²SCAN+rVV10", "program": "our DFT code", "energy_above_hull_meV_per_atom": 6, "magnetic_order": "none"}, "run_times": {"this_property": ["Our DFT code, r²SCAN+rVV10 single point with Bader charges (12 atoms, 100 k-points): 27 s on 16 vCPUs (Intel Xeon)."]}}